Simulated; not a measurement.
{"formula": "Gd3CI3", "space_group": "P2_1/m", "property": "Mössbauer parameters", "of": {"nucleus": "155Gd"}, "method": {"name": "r²SCAN+rVV10", "program": "dft", "known_error": "In our tests its isomer shifts missed 17 measured ones by 0.02 mm/s on average, of a range of 0.7."}, "notes": ["The parameters are for atoms at rest. Velocities are for the γ ray of 86.5 keV. The coupling is eQVzz, for the ground level's tabulated quadrupole moment Q of +1270 mb (Stone, IAEA, INDC(NDS)-0833, 2021). A site's number counts its element's sites in the structure's order.", "The isomer shift is against a source in SmPd₃, from the density at the nucleus by a straight line that is fitted to the measured shifts of 17 sites. Thirteen of those sites are in closely related silicides, and none is in an oxide. In our tests on three metals, Vzz was 0.4 to 1.6 times the measured one.", "Spin–orbit coupling is left out, which can move the gradients at and beside Gd and I. In our tests it moved some heavy elements' by next to nothing, and Bi's in Bi₂Se₃ by over half.", "The gradients are those of the magnetic state, whose order, uneven filling of the orbitals or slight distortion can give a site a gradient or an asymmetry that the structure's symmetry forbids.", "The remaining notes are on the crystal's structure and ground state.", "r²SCAN+rVV10 can choose the wrong magnetic order, or give one to a crystal that really has none."], "caution": "The crystal's structure or ground state is in some doubt; see the notes after the results.", "values": {"sites": {"Gd1": {"isomer_shift_mm_per_s": 0.46, "quadrupole_coupling_mm_per_s": 4.21, "Vzz_1e21_V_per_m2": 9.56, "asymmetry": 0.1, "Vzz_axis": "at 64° to its shortest bond (to C)"}, "Gd2": {"isomer_shift_mm_per_s": 0.51, "quadrupole_coupling_mm_per_s": -2.51, "Vzz_1e21_V_per_m2": -5.7, "asymmetry": 0.72, "Vzz_axis": "towards a neighbouring C"}, "Gd3": {"isomer_shift_mm_per_s": 0.46, "quadrupole_coupling_mm_per_s": -3.96, "Vzz_1e21_V_per_m2": -9.01, "asymmetry": 0.49, "Vzz_axis": "along b"}}, "mean_isomer_shift_mm_per_s": 0.48}, "structure": {"cell": {"a": 8.653, "b": 3.926, "c": 11.819, "beta": 92.12}, "sites": [["Gd", "2e", 0.0837, 0.25, 0.4009], ["Gd", "2e", 0.1138, 0.25, 0.8206], ["Gd", "2e", 0.7034, 0.25, 0.3826], ["C", "2e", 0.1173, 0.25, 0.6173], ["I", "2e", 0.1481, 0.25, 0.1225], ["I", "2e", 0.6157, 0.25, 0.6345], ["I", "2e", 0.6173, 0.25, 0.1238]], "relaxed_in": "r²SCAN+rVV10", "starting_structure": "a calculated one from the Materials Project"}, "ground_state": {"method": "r²SCAN+rVV10", "program": "dft", "energy_above_hull_meV_per_atom": 0, "magnetic_order": "antiferromagnetic"}, "notes_on_the_results": {"notes": ["No hyperfine field is given, since in our tests at Eu and Gd its contact part was 3 to 8 times the whole measured field.", "The remaining notes are on the crystal's structure and ground state.", "Learned potentials relaxed some other structures of this formula and put them higher, and DFT didn't calculate them, so one may still be lower.", "In r²SCAN+rVV10, a gap as narrow as this crystal's is often half the real one, or less."]}, "run_times": {"this_property": ["r²SCAN+rVV10 single point with electric field gradients, 4 runs (14 atoms, 120 k-points, spin-polarised): 2.7 to 52 min each on 16 vCPUs (AMD EPYC), summing to 1.9 h."]}}